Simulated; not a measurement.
{"formula": "MgAgAu2", "space_group": "Pmmn", "property": "plasma frequency and Fermi velocity", "method": {"name": "r²SCAN", "program": "The DFT code and BoltzTraP2 26.3.1", "known_error": "In our tests on 28 metals, its plasma frequencies missed the measured ones by 13% in the median and were mostly too high, most of all in the magnets Fe and FeSn, at 1.7 and 2.6 times the measured."}, "notes": ["BoltzTraP2 interpolated the bands from 1680 irreducible k-points. The sums over the Fermi surface are at 300 K, without spin–orbit coupling. The plasma frequency is Drude's, unscreened. All electrons are taken to have one mean free path λ, which isn't calculated. Correlations that make electrons heavier are left out."], "caution": "The crystal's structure or ground state is in some doubt; see the notes after the results.", "structure": {"origin_choice": 2, "cell": {"a": 4.752, "b": 5.82, "c": 5.012}, "sites": [["Mg", "2a", 0.25, 0.25, 0.1781], ["Ag", "2b", 0.25, 0.75, 0.1746], ["Au", "4e", 0.25, -0.0006, 0.6794]], "relaxed_in": "r²SCAN", "starting_structure": "a calculated one from the Alexandria database"}, "values": {"plasma_frequency_eV": 7.44, "rms_fermi_velocity_1e5_m_per_s": 12.0, "resistivity_times_mean_free_path_1e-16_ohm_m2": 11.2, "lowest_plasma_frequency_eV": 6.96, "highest_plasma_frequency_eV": 8.18, "resistivity_times_mean_free_path_along_best_axis_1e-16_ohm_m2": 9.54, "resistivity_times_mean_free_path_along_worst_axis_1e-16_ohm_m2": 12.7}, "ground_state": {"method": "r²SCAN", "program": "dft", "energy_above_hull_meV_per_atom": 1, "magnetic_order": "none"}, "notes_on_the_results": {"notes": ["The plasma frequency is 8.18 eV along a, 7.13 along c and 6.96 along b, with a root mean square of 7.44. On their own k-mesh, these sums have 0.25 states per eV and atom at the Fermi level.", "The resistivity times λ is 9.54 × 10⁻¹⁶ Ω m² along a, 12.0 along c and 12.7 along b, with a harmonic mean of 11.2.", "The remaining notes are on the crystal's structure and ground state.", "Learned potentials relaxed some other structures of this formula and put them higher, and DFT didn't calculate them, so one may still be lower."]}, "run_times": {"this_property": ["r²SCAN single point with band energies (8 atoms, 336 k-points, bands at 100 k-points): 21 s on 4 vCPUs (AMD EPYC).", "r²SCAN single point with band energies, 7 runs (8 atoms, 336 k-points): from 8 s (bands at 250 k-points) to 18 s (bands at 840 k-points) on 16 vCPUs (AMD EPYC), summing to 1.7 min.", "BoltzTraP2, band interpolation and Boltzmann transport, 4 runs (8 atoms, 6 bands): from 8 s (100 irreducible k-points) to 25 s (1,680 irreducible k-points) on 4 vCPUs (AMD EPYC), summing to 53 s.", "Together these used 32 vCPU-minutes."]}}